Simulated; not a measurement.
{"formula": "ZrPdCuSi2", "space_group": "I-4m2", "property": "dilute substitutional solute", "of": {"solute": "As"}, "method": {"name": "r²SCAN supercell, relaxed in a fixed cell and corrected for its strain", "program": "dft", "known_error": "In pure non-magnetic metals, plain r²SCAN missed 22 measured heats of solution by 0.13 eV on average and up to 0.5, 32 changes of volume by 0.6 Å³ and up to 3.8, with transition metals' the worst, and 18 bindings with a vacancy by 0.07 eV and up to 0.2, and all three heats at saturation were 0.3 to 0.7 eV too high; no compound was checked."}, "notes": ["One atom of As took the place of one of Si or Zr or Cu or Pd in a supercell of 60 atoms that repeats every 10.3 Å, and the atoms were relaxed in the fixed cell. Each of four unlike sites was calculated."], "caution": "Some of these results are doubtful; see the notes after them.", "values": {"replaces": "Si", "heat_of_solution_from_its_element_eV": 0.28, "chemical_potential_of_the_replaced_atom_for_that_heat_from_its_element_eV": -0.35, "heat_of_solution_at_saturation_eV": 0.92, "change_of_volume_Å3_per_solute_atom": 3.3}, "structure": {"cell": {"a": 3.811, "c": 10.333}, "sites": [["Zr", "2a", 0, 0, 0], ["Pd", "2c", 0, 0.5, 0.25], ["Cu", "2d", 0, 0.5, 0.75], ["Si", "4e", 0, 0, 0.3894]], "relaxed_in": "r²SCAN", "starting_structure": "a guess, made by putting other elements into another crystal's structure, and relaxing or resizing it with learned potentials"}, "ground_state": {"method": "r²SCAN", "program": "dft", "energy_above_hull_meV_per_atom": 0, "magnetic_order": "none"}, "notes_on_the_results": {"notes": ["Its heat of solution on Si is 0.28 eV, counted from black As (space group Cmce, not its usual form). That is for the growth of the host that favours the solute most, with a chemical potential, counted from the element at 0 K, of −0.35 eV for Si, in equilibrium with solid Pd₂Si from the Materials Project, solid ZrPdSi from the Materials Project and solid ZrCu₄Si₂ from Alexandria. The heat would be 2.18 eV on Zr, 2.31 eV on Cu and 2.49 eV on Pd, in the growth that favours each. So those differences needn't be site preferences. The As prefers the site of Si to that of Zr by 2.35 eV where the host is grown poorest in Si, the site of Si to that of Zr by 1.55 eV where it is poorest in Zr, the site of Si to that of Cu by 1.68 eV where it is poorest in Cu, and the site of Si to that of Cu by 1.78 eV where it is poorest in Pd. At saturation the heat on Si is 0.92 eV, with chemical potentials, counted from the elements at 0 K, of −0.29 eV for As and 0.00 eV for Si, in equilibrium with elemental Si, solid Pd₂Si from the Materials Project, solid ZrAs from the Materials Project and solid Cu₄Si from our own calculations. That heat depends on how stable solid Cu₄Si really is, for which only a predicted structure was used. The higher the heat at saturation, the less dissolves.", "With the As on Si, relaxing moves the nearest atoms: 1 Si by 0.10 Å outwards; 2 Pd by 0.05 Å outwards; 2 Cu by 0.07 Å outwards. The As ends 0.06 Å off the site, and as nearest neighbours has 1 Si at 2.33 Å, 2 Pd at 2.48 Å and 2 Cu at 2.50 Å. By the cell's stress and the host's bulk modulus, each atom of As would swell the crystal by 3.3 Å³, or 22% of a mean atom's volume. This state has no moments, and no run started with one on the solute.", "On Zr the As would change the volume by +6.7 Å³, ends 0.85 Å off the site, and has 4 Si at 2.54 to 2.58 Å, 1 Pd at 2.78 Å, 1 Cu at 2.84 Å and 1 Zr at 2.99 Å. On Cu it would change the volume by +7.4 Å³, and has 4 Si at 2.56 Å and 4 Pd at 2.70 Å. On Pd it would change the volume by +4.6 Å³, and has 4 Si at 2.51 Å and 4 Cu at 2.67 Å.", "No site between the atoms was calculated. Each cell was relaxed again after the As had been pushed 0.3 Å off its place, so that no symmetry could hold it. That lowered the cell's energy by 0.78 eV for the lone As on Zr, and the results above are for that form. A lower form may still have been missed. Zero-point motion and the entropy of vibrations are left out."]}, "run_times": {"this_property": ["Choice of a supercell: 2 s on 16 vCPUs (AMD EPYC).", "r²SCAN single point, 13 runs: from 31 s (5 atoms, 2,160 k-points) to 5.1 min (60 atoms, 180 k-points) on 16 vCPUs, summing to 23 min.", "r²SCAN relaxation in a fixed cell, 13 runs (60 atoms, 16 k-points): from 24 s (4 steps) to 2.9 min (7 steps) on 16 vCPUs (Intel Xeon), summing to 14 min.", "Together these used 10 vCPU-hours.", "Its runs, timed or not, include those on the perfect crystal, but not any shared ones behind its elements' energies and its competing phases."]}}